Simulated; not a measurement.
{"formula": "TlC3H2S", "space_group": "P-1", "property": "dielectric response", "method": {"name": "r²SCAN perturbation theory, at 0 K", "program": "dft", "known_error": "In our tests against measurements, in r²SCAN, electronic permittivities of main-group and closed-shell compounds were typically 4% too high (65 crystals), and static ones under 20 were 4% off (85, mostly measured at room temperature)."}, "notes": ["Harmonic stretches of bonds to H lie several per cent above the real ones.", "The indices and the reflectance, at normal incidence, hold well below the gap and above the vibrations, and the polarisability is by Clausius and Mossotti's relation. A single permittivity is a mean over directions, and the single index and the reflectance follow from the mean electronic permittivity. The principal indices are listed lowest first, and the birefringence is their spread.", "Tensors have x along a and y in the plane of a and b, and a Born tensor is that of the atom at its site's listed position, with a row for each direction of the field. An element's sites are numbered in the structure's order.", "The listed frequencies are harmonic, at Γ and transverse, with each degenerate set given once. Stability away from Γ wasn't calculated.", "The values leave out spin–orbit coupling.", "The remaining notes are on the crystal's structure and ground state.", "The gap in r²SCAN is typically 20 to 30% too narrow, by our tests.", "With spin–orbit coupling a gap in r²SCAN is usually too narrow, so it needn't be nearer the real one than the gap without."], "structure": {"cell": {"a": 6.598, "b": 6.981, "c": 9.55, "alpha": 71.03, "beta": 86.77, "gamma": 89.52}, "sites": [["Tl", "2i", 0.0426, 0.1181, 0.1377], ["Tl", "2i", 0.4995, 0.384, 0.8578], ["C", "2i", 0.0182, 0.5187, 0.3473], ["C", "2i", 0.1168, 0.3611, 0.6], ["C", "2i", 0.1346, 0.3789, 0.4507], ["C", "2i", 0.3637, 0.8625, 0.5953], ["C", "2i", 0.3782, 0.8824, 0.4457], ["C", "2i", 0.4849, 0.9793, 0.6534], ["H", "2i", 0.2092, 0.2514, 0.6768], ["H", "2i", 0.2567, 0.7531, 0.6684], ["H", "2i", 0.2825, 0.7879, 0.4059], ["H", "2i", 0.2396, 0.2819, 0.4147], ["S", "2i", 0.0407, 0.5401, 0.1577], ["S", "2i", 0.4614, 0.9589, 0.8425]], "relaxed_in": "r²SCAN", "starting_structure": "a measured one from the Crystallography Open Database"}, "values": {"static_permittivity": 14.0, "electronic_permittivity": 5.57, "ionic_permittivity": 8.42, "refractive_index": 2.36, "principal_refractive_indices": [2.245, 2.284, 2.539], "birefringence": 0.294, "reflectance_below_the_gap": 0.164, "electronic_polarisability_Å3_per_formula_unit": 15.0, "static_permittivity_tensor": [[19.5, 2.1, 0.34], [2.1, 12.8, 0.41], [0.34, 0.41, 9.74]], "electronic_permittivity_tensor": [[5.05, 0.07, 0.05], [0.07, 5.36, 0.42], [0.05, 0.42, 6.28]], "born_charges_e": [{"site": "Tl1", "mean": 1.93, "tensor": [[2.16, -0.1, 0.09], [-0.01, 2.2, -0.24], [0.12, -0.14, 1.42]]}, {"site": "Tl2", "mean": 1.87, "tensor": [[2.1, 0.27, 0.08], [0.17, 2.13, -0.28], [0, -0.22, 1.37]]}, {"site": "C1", "mean": 0.33, "tensor": [[-0.22, -0.01, -0.24], [0.01, -0.31, 0.6], [-0.12, 0.7, 1.5]]}, {"site": "C2", "mean": -0.27, "tensor": [[-0.13, -0.08, 0.13], [-0.09, -0.2, -0.27], [0.05, -0.14, -0.47]]}, {"site": "C3", "mean": -0.22, "tensor": [[-0.07, -0.1, -0.06], [-0.05, -0.03, -0.02], [0.02, 0.02, -0.54]]}, {"site": "C4", "mean": -0.25, "tensor": [[-0.09, 0.11, -0.13], [0.13, -0.19, -0.29], [-0.04, -0.18, -0.46]]}, {"site": "C5", "mean": -0.22, "tensor": [[-0.1, 0.12, 0.09], [0.07, -0.04, -0.02], [0.03, 0.03, -0.52]]}, {"site": "C6", "mean": 0.32, "tensor": [[-0.21, -0.01, 0.08], [-0.07, -0.33, 0.6], [-0.17, 0.71, 1.49]]}, {"site": "H1", "mean": 0.08, "tensor": [[0.13, 0, -0.02], [-0.01, 0.13, 0.02], [-0.06, 0.05, -0.03]]}, {"site": "H2", "mean": 0.07, "tensor": [[0.12, -0.01, 0.04], [0, 0.13, 0.03], [0.11, 0.07, -0.04]]}, {"site": "H3", "mean": 0.06, "tensor": [[0.11, -0.03, -0.06], [0, 0.07, -0.1], [-0.1, -0.13, 0.02]]}, {"site": "H4", "mean": 0.07, "tensor": [[0.12, 0.02, 0.06], [-0.01, 0.08, -0.09], [0.09, -0.14, 0.03]]}, {"site": "S1", "mean": -1.87, "tensor": [[-1.96, -0.19, 0.06], [-0.2, -1.83, 0.02], [0.14, -0.35, -1.81]]}, {"site": "S2", "mean": -1.91, "tensor": [[-1.96, 0.01, -0.12], [0.06, -1.8, 0.04], [-0.06, -0.28, -1.97]]}], "infrared_active_frequencies_cm-1": [26, 37, 40, 54, 65, 73, 81, 92, 118, 148, 160, 243, 258, 426, 432, 514, 516, 544, 546, 836, 839, 984, 991, 1019, 1024, 1108, 1109, 1117, 1118, 1302, 1307, 1407, 1408, 1480, 1484, 3152, 3154, 3167, 3172], "permittivity_that_each_adds": [0.19, 0.22, 0.5, 3.52, 1.61, 0.03, 1.22, 0.41, 0.01, 0.29, 0.19, 0.07, 0.07, 0.0, 0.0, 0.0, 0.01, 0.01, 0.02, 0.0, 0.0, 0.0, 0.0, 0.01, 0.0, 0.02, 0.0, 0.0, 0.0, 0.0, 0.0, 0.0, 0.0, 0.0, 0.01, 0.0, 0.0, 0.0, 0.0], "other_optical_frequencies_cm-1": [25, 27, 32, 34, 47, 57, 65, 91, 113, 124, 126, 146, 313, 315, 348, 351, 364, 366, 643, 643, 726, 727, 747, 749, 847, 861, 970, 975, 1076, 1079, 1200, 1201, 1306, 1310, 1540, 1544, 1583, 1589, 3154, 3156, 3169, 3174], "highest_polar_longitudinal_frequency_cm-1": 3172}, "ground_state": {"method": "r²SCAN", "program": "dft", "energy_above_hull_meV_per_atom": 143, "magnetic_order": "none"}, "notes_on_the_results": {"notes": ["Of the 8.42 that the ions add to the mean permittivity, 3.52 comes from the vibration at 54 cm⁻¹ (kinetic energy 37% C, 35% S and 26% Tl), 1.61 from that at 65 cm⁻¹ (43% C, 29% S and 25% Tl) and 1.22 from that at 81 cm⁻¹ (50% C, 25% Tl and 23% S). The lowest vibration that adds 0.1 or more is at 26 cm⁻¹ (92% Tl), and adds 0.19. The polar vibrations' mean frequency, weighted by what each adds and taken over inverse squares, is 57 cm⁻¹.", "The lowest optical vibration's kinetic energy is 83% Tl and 14% S, and the highest one's 92% H.", "The structure's symmetry forbids piezoelectricity."]}, "run_times": {"this_property": ["r²SCAN DFPT Γ-point phonons, permittivity and Born charges with their ground state (28 atoms, 48 k-points, further k-points of its own for the field's response): 2.5 min on 16 vCPUs (Intel Xeon).", "r²SCAN DFPT Γ-point phonons with their ground state (28 atoms, 144 k-points): 3.0 min on 16 vCPUs (Intel Xeon).", "Together these used 89 vCPU-minutes."]}}